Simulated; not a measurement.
{"formula": "MgCd4Te5", "space_group": "I-4m2", "property": "point defect", "of": {"defect": "interstitial H"}, "method": {"name": "HSE06 supercell at one k-point, with the atoms held where r²SCAN+rVV10 left them after a search in PBEsol, and corrected for its size", "program": "VASP 6.6.1, with our DFT code for the band gap and the permittivities, and pydefect 0.10.1 for the correction", "known_error": "Hydrogen's levels were 0.09 eV from measured ones on average in eight semiconductors."}, "notes": ["Charges from +1 to −1 were calculated, in a supercell of 50 atoms whose images lie 10.3 Å apart. There, at one mean-value k-point, away from Γ, VASP relaxed eleven defect structures with PBEsol, and then, with r²SCAN+rVV10, the best at each charge that the defect held. A relaxation stops, often at its first step in the second functional, once it is predicted to gain under 4 meV more in the first or 8 meV in the second, and that gain is counted. One that runs out of steps may have up to 50 meV left. The size correction (after Kumagai and Oba) uses a static permittivity of 9.6 to 9.7 by axis.", "Only its likeliest places were calculated, so a lower one may have been missed. Only the nearest neighbours are listed, so longer bonds may be left out.", "The remaining notes are on the crystal's structure and ground state.", "The gap in r²SCAN+rVV10 is typically 20 to 30% too narrow, by our tests.", "With spin–orbit coupling a gap in r²SCAN+rVV10 is usually too narrow, so it needn't be nearer the real one than the gap without."], "structure": {"cell": {"a": 4.602, "c": 32.477}, "sites": [["Mg", "2a", 0, 0, 0], ["Cd", "4e", 0, 0, 0.1997], ["Cd", "4e", 0, 0, 0.4009], ["Te", "2c", 0, 0.5, 0.25], ["Te", "4f", 0, 0.5, 0.0484], ["Te", "4f", 0, 0.5, 0.6494]], "relaxed_in": "r²SCAN+rVV10", "starting_structure": "a calculated one, made by putting other elements into a structure from the Materials Project or the Crystallography Open Database and relaxing it with the learned potential PET-OMat"}, "values": {"host_band_gap_eV": 1.86, "stable_charges": [1, -1], "transition_levels": [{"charges": "+1/-1", "above_valence_band_eV": 1.42, "below_conduction_band_eV": 0.44}]}, "ground_state": {"method": "r²SCAN+rVV10", "program": "our DFT code", "energy_above_hull_meV_per_atom": 1, "magnetic_order": "none"}, "notes_on_the_results": {"notes": ["VASP then ran HSE06 on four of the defect's structures and on the perfect cell, with the atoms held. Those are the states that were stable in r²SCAN or might become so, and the hybrid hasn't tested any other charge. The valence-band top is the perfect cell's highest level, moved by r²SCAN's step from its k-point to the true top, and the gap of 1.9 eV is HSE06's by our DFT code. These values leave out spin–orbit coupling, which narrows the ground state's gap by 0.25 eV.", "As the Fermi level rises through the gap, the defect's charge goes from +1 to −1. (+1/−1) lies 1.42 eV above the valence-band top and 0.44 eV below the conduction-band bottom. It takes more than one electron at once (negative U), and there the charge 0 lies 0.42 eV higher by a hydrogen-like estimate.", "Counting from the valence-band top, the study from r²SCAN+rVV10's energies, in the same gap, has (+1/−1) at 1.26 eV.", "At a charge of +1, it has 1 Te at 1.69 Å. At a charge of −1, it has 2 Cd at 1.93 to 2.02 Å, and one Cd atom has moved 0.9 Å towards it."]}, "run_times": {"this_property": ["Our DFT code, r²SCAN single point, 2 runs (10 atoms): 7 s (25 k-points) and 15 s (128 k-points) on 4 vCPUs (Intel Xeon Platinum 8488C).", "Our DFT code, r²SCAN single point with band energies, 3 runs (10 atoms): from 10 s (25 k-points, bands at 3 k-points) to 24 s (25 k-points, bands at 49 k-points) on 4 vCPUs, summing to 45 s.", "Our DFT code, HSE06 single point (10 atoms, 25 k-points): 37 s on 16 vCPUs (AMD EPYC).", "Our DFT code, r²SCAN DFPT Γ-point phonons, permittivity and Born charges with their ground state (10 atoms, 49 k-points, 200-point k-mesh for the density and further k-points of its own for the field's response): 3.2 min on 4 vCPUs (AMD EPYC 9R45).", "pydefect, finite-size charge corrections, 17 runs: 2 to 3 s each on 4 vCPUs, summing to 35 s.", "Its runs, timed or not, include those on the perfect crystal, and the semilocal search for the defect's structures."]}}